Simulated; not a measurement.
{"formula": "YCoF7", "space_group": "P2_1/c", "property": "band gap", "method": {"name": "HSE06, without phonons or spin–orbit coupling", "program": "dft", "known_error": "In our tests on 44 magnetic insulators of 3d metals, HSE06 missed the measured gap, mostly an edge of absorption, by 0.7 eV on average, and was usually too wide."}, "notes": ["Excitations within a partly filled d shell can absorb light far below this gap.", "Coordinates of k are in the reciprocal axes of the conventional cell.", "The remaining notes are on the crystal's structure and ground state.", "r²SCAN+U can choose the wrong magnetic order, or give one to a crystal that really has none."], "caution": "The crystal's structure or ground state is in some doubt; see the notes after the results.", "structure": {"cell": {"a": 8.579, "b": 5.24, "c": 11.527, "beta": 117.95}, "sites": [["Y", "4e", 0.1903, 0.2364, 0.2641], ["Co", "4e", 0.2743, 0.7407, 0.0429], ["F", "4e", 0.0347, 0.6096, 0.7249], ["F", "4e", 0.041, 0.7402, 0.955], ["F", "4e", 0.2612, 0.5615, 0.1709], ["F", "4e", 0.2718, 0.0262, 0.1263], ["F", "4e", 0.2818, 0.0492, 0.4634], ["F", "4e", 0.2941, 0.5782, 0.4199], ["F", "4e", 0.4914, 0.2263, 0.3633]], "relaxed_in": "r²SCAN+U (U = 2.3 eV on Co)", "starting_structure": "a guess, made by putting other elements into another crystal's structure, and relaxing or resizing it with learned potentials"}, "values": {"band_gap_eV": 3.55, "gap_type": "direct", "valence_top_at": "Γ", "conduction_bottom_at": "Γ", "least_direct_gap_eV": 3.55, "sizes_of_the_largest_moments_within_atomic_spheres_μB": {"Co": 0.9}}, "ground_state": {"method": "r²SCAN+U", "program": "dft", "energy_above_hull_meV_per_atom": 0, "band_gap_eV": 1.97, "magnetic_order": "antiferromagnetic", "kind_of_order_is_decided_in_this_method": false}, "notes_on_the_results": {"notes": ["The conduction bands are as low at the zone-boundary point k = (0.5, 0, 0), to within 0.01 eV.", "The remaining notes are on the crystal's structure and ground state.", "The magnetic order is undecided, since the lowest states are too close to rank with confidence.", "The gap depends on the order: in r²SCAN+U and on the same k-points, another state, with a net moment of 0.5 μB per formula unit, has a gap that is 0.10 eV narrower."]}, "run_times": {"this_property": ["HSE06 single point with band energies (36 atoms, 18 k-points, bands at 7 k-points, spin-polarised): 3.1 min on 16 vCPUs (AMD EPYC)."]}}